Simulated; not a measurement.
{"formula": "Y3InSe6", "space_group": "Cmc2_1", "property": "spin–orbit splittings at the band edges", "method": {"name": "r²SCAN with spin–orbit coupling", "program": "dft", "known_error": "In our tests on 11 semiconductors with no atom heavier than tellurium, r²SCAN's split-off energies were typically 5% under the measured ones (in Carrier and Wei, arXiv:cond-mat/0403409), while its gaps are usually too narrow, and its spin splittings have had only one test against measurement (Sakano et al., arXiv:1205.3005)."}, "notes": ["The bands, and so the gap, were made self-consistent with spin–orbit coupling, with no atom moved.", "Coordinates of k are in the reciprocal axes of the conventional cell.", "The remaining notes are on the crystal's structure and ground state.", "The gap in r²SCAN+rVV10 is typically 20 to 30% too narrow, by our tests."], "caution": "The crystal's structure or ground state is in some doubt; see the notes after the results.", "values": {"r²SCAN_gap_without_the_coupling_eV": 1.84, "r²SCAN_gap_with_the_coupling_eV": 1.82, "valence_top_at": "zone-boundary point k = (0, 1, 0)", "conduction_bottom_at": "near k = (0.21, 0, 0.4)", "valence_spin_splitting_meV": 0, "valence_spin_splitting_coefficient_α_eV_Å": 0.08, "conduction_spin_splitting_meV": 4}, "structure": {"cell": {"a": 11.173, "b": 13.891, "c": 6.84}, "sites": [["Y", "4a", 0, 0.0941, 0], ["Y", "8b", 0.1849, 0.4024, 0.0973], ["In", "4a", 0, 0.2962, 0.6238], ["Se", "4a", 0, 0.2788, 0.2528], ["Se", "4a", 0, 0.4662, 0.7928], ["Se", "8b", 0.1632, 0.0355, 0.2962], ["Se", "8b", 0.1743, 0.2271, 0.8297]], "relaxed_in": "r²SCAN+rVV10", "starting_structure": "a calculated one from the Alexandria database"}, "ground_state": {"method": "r²SCAN+rVV10", "program": "dft", "energy_above_hull_meV_per_atom": 16, "magnetic_order": "none"}, "notes_on_the_results": {"notes": ["Without the coupling, neither edge is a threefold level that lies clear of the other bands, so no split-off energy is given.", "Spins at the valence edge: the band's two branches lie within 1 meV of each other. Near the zone-boundary point k = (0, 1, 0) they part by 2αk, with a linear coefficient α of 0.08 eV Å along [1 0 0] and next to nothing across it. The spins keep mostly to one axis, along [0 1 0]. Their component along it makes up 98% of their squared length, with each direction of k weighted by its splitting squared. Rashba's pattern makes up 37% of the spins' squared length, with the same weights.", "Spins at the conduction edge: the band's two branches lie 3.7 meV apart. The edge lies 0.151 Å⁻¹ from the zone-boundary point k = (0, 0, 0.5), where time reversal makes them meet, and 87 meV lower than the band there. That is more than the splitting, so the edge has been moved by something else, and no linear coefficient describes it.", "The remaining notes are on the crystal's structure and ground state.", "Another structure of this formula, one built by analogy with a form of Gd₃InSe₆, in space group Pnnm, lies 15 meV per atom below the crystal."]}, "run_times": {"this_property": ["r²SCAN single point (20 atoms, 16 k-points): 13 s on 4 vCPUs (AMD EPYC).", "r²SCAN single point (20 atoms, 90 k-points): 18 s on 16 vCPUs (AMD EPYC).", "r²SCAN single point with band energies, 3 runs (20 atoms, 16 k-points): from 15 s (bands at 22 k-points) to 27 s (bands at 48 k-points) on 16 vCPUs (AMD EPYC), summing to 58 s.", "r²SCAN+SOC single point with band energies (20 atoms, 16 k-points, with a search for the band edges over many further k-points): 2.3 min on 16 vCPUs (AMD EPYC).", "Together these used 58 vCPU-minutes."]}}